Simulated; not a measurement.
{"formula": "Ca2CrVO7", "space_group": "Cm", "property": "electronic permittivity and Born charges", "method": {"name": "HSE06 perturbation theory, with the ions held, on the structure from r²SCAN+U (U = 1 eV on Cr and 1 eV on V), in its magnetic order", "program": "dft", "known_error": "In our tests of HSE06 on 15 magnetic insulators, beside four in which it gave no value or didn't finish, the electronic permittivity was typically 6% from the measured one, and no crystal's mean error was much over 10%, except in two compounds of Eu, whose values were 20 and 51% too high."}, "notes": ["The indices and the reflectance, at normal incidence, hold well below the gap and above the vibrations, and the polarisability is by Clausius and Mossotti's relation. A single permittivity is a mean over directions, and the single index and the reflectance follow from the mean electronic permittivity. The principal indices are listed lowest first, and the birefringence is their spread.", "Tensors have x along a and y in the plane of a and b, and a Born tensor is that of the atom at its site's listed position, with a row for each direction of the field. An element's sites are numbered in the structure's order.", "The structure's stability wasn't tested in HSE06.", "The remaining notes are on the crystal's structure and ground state.", "r²SCAN+U can choose the wrong magnetic order, or give one to a crystal that really has none."], "caution": "Some of these results are doubtful; see the notes after them.", "values": {"electronic_permittivity": 3.44, "refractive_index": 1.85, "principal_refractive_indices": [1.827, 1.828, 1.908], "birefringence": 0.082, "reflectance_below_the_gap": 0.09, "electronic_polarisability_Å3_per_formula_unit": 17.2, "electronic_permittivity_tensor": [[3.64, 0, 0.03], [0, 3.34, 0], [0.03, 0, 3.34]], "born_charges_e": [{"site": "Ca", "mean": 2.76, "tensor": [[2.61, -0.04, 0.16], [-0.13, 2.8, 0], [0.11, -0.02, 2.87]]}, {"site": "Cr", "mean": 4.33, "tensor": [[4.96, 0, 0.17], [0, 4.59, 0], [0.32, 0, 3.45]]}, {"site": "V", "mean": 4.27, "tensor": [[5.11, 0, -0.36], [0, 3.79, 0], [-0.03, 0, 3.9]]}, {"site": "O1", "mean": -1.96, "tensor": [[-1.88, 0, -1.43], [0, -1.27, 0], [-1.06, 0, -2.74]]}, {"site": "O2", "mean": -2.36, "tensor": [[-5.58, 0, 1.27], [0, -0.71, 0], [1.02, 0, -0.79]]}, {"site": "O3", "mean": -1.97, "tensor": [[-1.99, 0, -1.35], [0, -1.06, 0], [-1.11, 0, -2.87]]}, {"site": "O4", "mean": -1.93, "tensor": [[-1.43, 0.46, 0.43], [0.22, -2.61, -1.28], [0.21, -1.34, -1.74]]}, {"site": "O5", "mean": -1.99, "tensor": [[-1.49, 0.26, 0.25], [0.22, -2.87, -1.35], [0.1, -1.27, -1.61]]}]}, "structure": {"cell": {"a": 7.193, "b": 9.232, "c": 4.946, "beta": 101.7}, "sites": [["Ca", "4b", 0, 0.1969, 0], ["Cr", "2a", 0.2704, 0, 0.5884], ["V", "2a", 0.7221, 0, 0.4153], ["O", "2a", 0.1197, 0, 0.2867], ["O", "2a", 0.4969, 0, 0.5042], ["O", "2a", 0.8853, 0, 0.7145], ["O", "4b", 0.2418, 0.3495, 0.226], ["O", "4b", 0.2611, 0.1479, 0.7846]], "relaxed_in": "r²SCAN+U (U = 1 eV on Cr and 1 eV on V)", "starting_structure": "a calculated one from the Open Quantum Materials Database"}, "ground_state": {"method": "r²SCAN+U", "program": "dft", "energy_above_hull_meV_per_atom": 53, "magnetic_order": "ferromagnetic", "kind_of_order_is_decided_in_this_method": false}, "notes_on_the_results": {"notes": ["Where the gap without exact exchange is narrow or closed, as it is here, HSE06's electronic permittivity can be far off.", "The remaining notes are on the crystal's structure and ground state.", "The magnetic order is undecided, since the lowest states are too close to rank with confidence.", "The gap depends on the order: in r²SCAN+U and on the same k-points, another state, with opposed spins and no net moment, has a gap that is 0.23 eV wider.", "In our tests on oxides of tetravalent or pentavalent Cr, so narrow a gap in r²SCAN with a U was typically a quarter of HSE06's. So it may be several times too narrow, though the only one that we could set against measurement was too wide."]}, "run_times": {"this_property": ["HSE06 single point (11 atoms, 48 k-points, spin-polarised): 4.4 min on 16 vCPUs (Intel Xeon).", "HSE06 DFPT permittivity and Born charges with their ground state (11 atoms, 48 k-points, further k-points of its own for the field's response, spin-polarised): 4.6 min on 32 vCPUs (Intel Xeon).", "Together these used 3.6 vCPU-hours."]}}